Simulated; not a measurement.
{"formula": "MgCoIrAl", "space_group": "F-43m", "property": "magnetic ordering temperature, exchange couplings and magnons", "method": {"name": "r²SCAN linear response, with a classical Monte Carlo", "program": "The DFT code and UppASD 6.0.2"}, "notes": ["The spins are turned slightly, with all the electrons free to relax, and the energy is mapped on E = −Σ J e·e over pairs of unit vectors, so a positive J favours parallel spins.", "The Curie–Weiss temperature is much rougher than an ordering temperature, and can have the wrong sign where couplings compete.", "A coupling's neighbours are the number of such pairs that an atom of its first site has, on average.", "The values leave out spin–orbit coupling.", "The remaining notes are on the crystal's structure and ground state.", "r²SCAN puts the magnetic metals Cr, Fe and Co too low in energy beside many of their compounds, so one that has been made can seem unstable, most of all where that element is among its competing phases.", "r²SCAN can give a metal moments that are too large, or that the real one lacks, and can choose the wrong order."], "caution": "Some of these results are doubtful; see the notes after them.", "structure": {"cell": {"a": 5.995}, "sites": [["Mg", "4a", 0, 0, 0], ["Co", "4c", 0.25, 0.25, 0.25], ["Ir", "4d", 0.75, 0.75, 0.75], ["Al", "4b", 0.5, 0.5, 0.5]], "relaxed_in": "r²SCAN", "starting_structure": "a calculated one from the Open Quantum Materials Database"}, "values": {"neel_temperature_K": 516, "mean_field_temperature_K": 676, "curie_weiss_temperature_K": -526, "model_keeps_the_order": true, "magnon_bandwidth_meV": 387, "fastest_magnon_speed_km_per_s": 210, "mean_spins_with_what_they_induce_μB": {"Co": 0.94}, "chief_couplings": [{"pair": "Co–Co", "distance_Å": 4.24, "neighbours": 6, "spins": "opposed", "J_meV": -0.16}, {"pair": "Co–Co", "distance_Å": 4.24, "neighbours": 6, "spins": "parallel", "J_meV": 0.1}, {"pair": "Co–Co", "distance_Å": 6.0, "neighbours": 6, "spins": "opposed", "J_meV": -26.9}, {"pair": "Co–Co", "distance_Å": 7.34, "neighbours": 24, "spins": "half opposed", "J_meV": 0.5}, {"pair": "Co–Co", "distance_Å": 8.48, "neighbours": 6, "spins": "parallel", "J_meV": 1.4}, {"pair": "Co–Co", "distance_Å": 8.48, "neighbours": 6, "spins": "parallel", "J_meV": 0.3}, {"pair": "Co–Co", "distance_Å": 9.48, "neighbours": 24, "spins": "half opposed", "J_meV": 0.5}]}, "ground_state": {"method": "r²SCAN", "program": "dft", "energy_above_hull_meV_per_atom": 88, "magnetic_order": "antiferromagnetic"}, "notes_on_the_results": {"notes": ["In this calculation it is a metal.", "All of one atom's couplings add up to: Co +168 meV. In such a sum each counts as positive where it favours this order. The model fades them out between 12 and 24 Å, and each sum is of the faded ones, though the chief couplings are given whole. Pairs that the crystal's symmetry relates have different couplings in this order, which no Heisenberg model on a rigid lattice would give. The couplings are therefore averaged, and then add up to: Co +175 meV. In the model, parallel spins lie 155 meV per spin above this order, with the structure held.", "In the model this order is stable against every small turn, so no spiral, canting or other order lies lower. That is for the averaged couplings. With those that were calculated, a small turn lowers this order's energy. But the DFT code, with all the couplings that its k-mesh gives and none faded out, warned that the order is unstable. So it is doubtful that the order holds, though the model keeps it.", "Moments this small change their size as they turn, which the model leaves out, so the temperatures may be wrong by a factor of two or more.", "The magnons are from linear spin-wave theory without anisotropy. The higher magnons would be broadened by the electrons' spin flips. The model holds these small moments at a fixed size, so its magnons may be far off.", "The response is on a k-mesh of 864 points, with a smearing of 0.1 eV.", "A metal's distant couplings converge slowly. In our test on 142 metals of up to 16 atoms, by the force theorem, a k-mesh 1.5 times as fine, with the couplings faded out by 36 Å, changed the mean-field temperature by a median 1%. It changed those stiffnesses and magnon speeds that we would give as values by a median 3%, and one in ten by over 14%, and it reversed the order's stability against small turns in 9 of the metals."]}, "run_times": {"this_property": ["r²SCAN single point (8 atoms, 196 k-points, spin-polarised, light settings): 12 s on 4 vCPUs (Intel Xeon).", "r²SCAN single point with exchange couplings (8 atoms, 864 k-points, spin-polarised): 3.9 min on 8 vCPUs (Intel Xeon).", "UppASD, classical Heisenberg Monte Carlo temperature scan with the model's ground state and spin waves (2 spins and 1,060 couplings per cell, supercells of some thousands of spins): 9.2 min on 2 vCPUs (AMD EPYC).", "Together these used 50 vCPU-minutes."]}}